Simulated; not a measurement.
{"material": "amorphous SiO₂/largely crystalline HfO₂ with an oxide layer of 50% Al and 50% Ca, at 3.6×10¹⁴ cations/cm²", "family": "thinner and thicker dipole layers between amorphous silica and largely crystalline hafnia", "design": {"dopant": "Al", "codopant": "Ca", "share": 50, "cations": 4}, "added_cations_1e14_per_cm2": {"Al": 1.81, "Ca": 1.81}, "method": "Learned potentials made this structure. NEP89 quenched the two films, and PET-MAD relaxed them, and then, with every mass set to 25 u, melted the middle of the stack at 5000 K, held it at 3200 K for 4.5 ps, cooled it to 1400 K in 9 ps and then to 100 K, and relaxed it. r²SCAN at 500 eV (PAW, Γ point, dipole correction) then relaxed it for up to 12 steps, towards 0.12 eV/Å. Atoms tagged 0 stayed where the potentials put them, and those tagged 2 moved as one body. The undoped stacks' and crystalline oxides' values were calculated beforehand in the DFT code, with the same PAW files. A threshold shift is the vacuum step of a blank, which is the same stack with a layer of HfO₂, less this stack's. The blank's layer has as many cations as this one. What HSE06 adds to the blank is taken from a blank with eight. No cell was tested for whether bonds still join the silica to the hafnia.", "check_against_measurements": "At this dose the method failed its check. With La, Al and Y, mean shifts from the blank were 0.165 V off, where predicting no shift gives 0.166, though the three came out in the measured order. From the stack with no layer, which wasn't the check's zero, they were 0.05 V off. The measured values were interpolated or scaled from other doses, and the other elements and quantities are unchecked at this one. Measured with Al alone, in other stacks: +40 mV for each 10¹⁴/cm² (Suarez-Segovia et al., IEEE Electron Device Letters), and +0.12 V for 0.56 nm of its oxide (Zheng et al., IEEE Transactions on Electron Devices, 2022). No measured shift was compared for Ca.", "limits": "There is no silicon channel, gate metal or fixed charge, and the layer was put at the interface by hand. The potentials have no explicit long-range electrostatics. PET-MAD's energies favour large dipoles more than r²SCAN's do, so it probably exaggerates differences between layers. The slab's free faces can set its gap. The melt's height is fixed by an assumed volume for each oxide, which the added thickness mostly repeats.", "note": "This is one small glass. Its step scatters from glass to glass by 0.6 to 1.2 V, depending on the layer, so only the mean of many is a prediction. A state's shares are as the DFT code divides it among the atoms, and another division would give other shares.", "zero_of_the_shifts": "The blank only adds HfO₂ to HfO₂, which should shift nothing, yet its vacuum step lies 0.21 ± 0.05 V from that of the stack with no layer, for an unknown cause. So the zero of these shifts is unsure by about that much, and those from the blank were mostly more negative than the measured ones.", "threshold_shift_of_all_cells_V": {"mean": -0.305, "standard_error": 0.076, "cells": 128, "mean_from_the_stack_with_no_layer": -0.091}, "r2SCAN": {"vacuum_step_hafnia_less_silica_eV": -0.856, "slab_gap_eV": 4.245, "highest_filled_state_shares": {"O": 0.95, "Si": 0.0, "Hf": 0.05, "Ca": 0.0, "Al": 0.0}, "lowest_empty_state_shares": {"O": 0.43, "Si": 0.01, "Hf": 0.55, "Ca": 0.01, "Al": 0.0}, "threshold_shift_V": -0.936, "largest_force_left_eV_per_angstrom": 0.046, "dopants": {"Al": {"effective_coordination_number": 3.9, "oxygen_bond_angstrom": 1.788, "share_of_its_oxygens_on_Si": 0.62, "share_of_its_oxygens_on_Hf": 0.62}, "Ca": {"effective_coordination_number": 5.48, "oxygen_bond_angstrom": 2.463, "share_of_its_oxygens_on_Si": 0.69, "share_of_its_oxygens_on_Hf": 0.38}}, "Si_O_Si_bridges": 42, "oxygens_on_one_Si": 12, "O_O_bonds": 0}, "structure_from_the_learned_potentials": {"cell_angstrom": [10.5, 10.5, 28.0], "elements": "O Si O O O O O O O O O O O Si Si Si O O Si Si O O O O Si Si O Si Si O Si O Si O O O O Si O Si Si O O O Si O O O O O Si O O O O O O O Si O Si O Si O O Si Si Si Si O O O O Hf O O O Hf O O O Hf O O Hf O O Hf Hf O O Hf O O O O Hf O O O O Hf Hf O Hf O Hf Hf O Hf O O O Hf O O Hf O O Hf O O O Hf Hf O Hf O O O O Hf Hf O O Hf O O O O O Hf O O O O Ca O Al Al O Ca O", "tags": "100110001110111100110010000011100110110001111101011010011110000111001100121121222111221122211111122121222221211212221121221121112212211221112221111111111", "positions_angstrom": [[9.911, 7.498, 15.104], [8.002, 7.991, 6.272], [7.133, 3.147, 7.643], [8.151, 6.306, 9.423], [1.723, 5.885, 11.1], [8.863, 3.274, 5.735], [6.727, 7.056, 5.885], [1.797, 2.548, 8.722], [10.26, 6.795, 12.19], [5.405, 5.733, 13.264], [3.923, 9.924, 15.98], [3.029, 1.208, 6.808], [0.13, 9.547, 12.157], [8.631, 7.111, 14.223], [0.748, 2.832, 13.601], [2.248, 5.883, 15.38], [7.755, 9.486, 5.61], [6.931, 1.698, 5.386], [5.394, 5.03, 11.846], [3.936, 0.248, 11.856], [6.109, 5.636, 8.018], [7.339, 0.576, 7.746], [10.284, 3.533, 10.405], [2.779, 5.827, 8.623], [5.842, 5.8, 6.431], [6.678, 1.872, 8.513], [9.803, 2.257, 8.191], [6.895, 0.259, 6.188], [4.5, 8.762, 9.633], [1.918, 6.298, 13.802], [1.051, 5.801, 12.555], [10.271, 7.116, 8.403], [10.006, 3.238, 6.872], [2.336, 0.272, 11.713], [6.175, 3.598, 12.0], [5.298, 10.439, 6.19], [6.455, 5.731, 10.838], [6.136, 2.02, 11.585], [10.113, 4.796, 7.318], [2.876, 5.554, 7.024], [8.895, 7.682, 9.061], [6.94, 1.958, 10.128], [6.744, 1.147, 12.801], [4.722, 9.691, 10.918], [9.643, 8.309, 11.936], [0.117, 1.572, 12.693], [8.03, 8.326, 7.856], [4.072, 5.126, 10.92], [1.516, 6.285, 6.439], [7.317, 7.131, 15.243], [0.739, 0.472, 11.655], [4.183, 9.732, 8.355], [4.562, 1.674, 11.403], [0.881, 2.665, 6.223], [4.234, 6.1, 6.3], [9.094, 8.504, 10.418], [4.247, 10.381, 13.404], [3.374, 7.706, 10.136], [3.004, 6.123, 10.182], [3.01, 3.944, 6.83], [10.464, 6.344, 6.979], [6.355, 4.455, 5.616], [4.367, 0.51, 7.393], [2.263, 2.424, 13.857], [0.324, 0.902, 10.172], [6.521, 6.39, 9.372], [2.219, 2.569, 7.142], [7.271, 3.165, 6.03], [0.312, 2.39, 9.46], [5.832, 7.849, 9.375], [9.401, 7.14, 5.973], [5.075, 1.674, 8.296], [9.254, 9.745, 16.882], [9.21, 10.155, 22.186], [4.712, 1.905, 14.776], [1.039, 10.221, 15.198], [5.709, 8.691, 20.793], [9.254, 5.841, 18.498], [2.21, 0.914, 20.606], [2.21, 3.439, 20.795], [7.46, 0.948, 22.562], [7.222, 8.795, 16.691], [4.032, 7.27, 18.974], [8.92, 4.712, 16.734], [7.459, 7.573, 21.083], [3.958, 6.199, 22.554], [8.482, 8.306, 13.07], [4.434, 3.378, 16.101], [2.21, 10.156, 22.188], [3.961, 9.007, 22.614], [9.208, 0.908, 20.603], [5.591, 0.904, 18.574], [7.458, 2.071, 19.007], [7.428, 4.861, 18.819], [0.464, 4.313, 12.889], [7.53, 7.38, 18.661], [7.25, 3.555, 17.329], [3.96, 0.949, 22.558], [2.21, 8.689, 20.795], [3.93, 2.106, 19.028], [5.71, 6.165, 20.601], [3.608, 8.532, 17.376], [3.96, 2.324, 21.087], [9.21, 3.434, 20.798], [5.71, 4.908, 22.183], [7.457, 3.758, 22.613], [3.958, 7.575, 21.084], [0.046, 3.512, 16.889], [7.459, 9.007, 22.609], [2.806, 0.716, 14.979], [5.822, 2.084, 17.029], [0.461, 3.756, 22.613], [5.226, 4.538, 17.659], [5.711, 10.157, 22.186], [9.211, 8.686, 20.795], [0.457, 6.197, 22.563], [8.964, 0.752, 18.384], [6.883, 10.148, 15.252], [9.213, 6.158, 20.602], [2.369, 0.896, 18.439], [2.204, 6.163, 20.604], [3.96, 3.758, 22.612], [0.128, 4.418, 18.646], [0.454, 8.555, 16.525], [0.459, 7.569, 21.088], [1.14, 4.887, 15.974], [5.763, 6.26, 18.508], [2.674, 1.993, 16.663], [0.46, 9.005, 22.614], [7.459, 6.2, 22.554], [0.41, 1.598, 18.581], [2.209, 4.907, 22.186], [7.458, 2.321, 21.088], [4.074, 10.087, 18.628], [3.64, 5.094, 15.452], [0.46, 2.321, 21.087], [5.71, 3.441, 20.792], [10.39, 7.422, 18.096], [7.137, 10.11, 18.236], [10.341, 2.688, 14.923], [5.712, 0.915, 20.606], [9.21, 4.906, 22.186], [0.458, 0.946, 22.558], [8.841, 2.081, 16.911], [6.407, 4.144, 15.469], [1.752, 9.539, 17.797], [9.357, 0.62, 14.855], [2.252, 7.336, 16.2], [6.662, 5.533, 14.469], [5.76, 0.582, 14.219], [5.508, 7.774, 16.991], [8.778, 4.707, 11.39], [8.248, 5.643, 13.579]]}, "structure_after_r2SCAN": {"cell_angstrom": [10.5, 10.5, 28.0], "elements": "O Si O O O O O O O O O O O Si Si Si O O Si Si O O O O Si Si O Si Si O Si O Si O O O O Si O Si Si O O O Si O O O O O Si O O O O O O O Si O Si O Si O O Si Si Si Si O O O O Hf O O O Hf O O O Hf O O Hf O O Hf Hf O O Hf O O O O Hf O O O O Hf Hf O Hf O Hf Hf O Hf O O O Hf O O Hf O O Hf O O O Hf Hf O Hf O O O O Hf Hf O O Hf O O O O O Hf O O O O Ca O Al Al O Ca O", "tags": "100110001110111100110010000011100110110001111101011010011110000111001100121121222111221122211111122121222221211212221121221121112212211221112221111111111", "positions_angstrom": [[9.702, 7.853, 15.062], [8.002, 7.991, 6.272], [7.133, 3.147, 7.643], [8.121, 6.343, 9.478], [1.615, 6.041, 11.042], [8.863, 3.274, 5.735], [6.727, 7.056, 5.885], [1.797, 2.548, 8.722], [10.138, 6.975, 12.12], [5.276, 5.877, 13.19], [3.85, 10.26, 15.894], [3.029, 1.208, 6.808], [0.03, 9.7, 12.164], [8.45, 7.393, 14.173], [0.632, 3.059, 13.537], [2.072, 6.217, 15.307], [7.755, 9.486, 5.61], [6.931, 1.698, 5.386], [5.286, 5.1, 11.818], [3.868, 0.364, 11.821], [6.109, 5.636, 8.018], [7.339, 0.576, 7.746], [10.27, 3.625, 10.361], [2.779, 5.827, 8.623], [5.842, 5.8, 6.431], [6.678, 1.872, 8.513], [9.803, 2.257, 8.191], [6.895, 0.259, 6.188], [4.489, 8.797, 9.648], [1.777, 6.589, 13.715], [0.934, 6.017, 12.492], [10.271, 7.116, 8.403], [10.006, 3.238, 6.872], [2.259, 0.427, 11.759], [6.108, 3.695, 11.962], [5.298, 10.439, 6.19], [6.318, 5.803, 10.792], [6.08, 2.12, 11.551], [10.113, 4.796, 7.318], [2.876, 5.554, 7.024], [8.895, 7.682, 9.061], [6.928, 2.011, 10.121], [6.676, 1.287, 12.792], [4.625, 9.751, 10.926], [9.532, 8.484, 11.882], [0.025, 1.765, 12.658], [8.03, 8.326, 7.856], [3.932, 5.111, 10.941], [1.516, 6.285, 6.439], [7.118, 7.425, 15.156], [0.658, 0.614, 11.679], [4.183, 9.732, 8.355], [4.516, 1.76, 11.308], [0.881, 2.665, 6.223], [4.234, 6.1, 6.3], [9.064, 8.625, 10.336], [4.179, 10.571, 13.375], [3.388, 7.716, 10.122], [2.945, 6.157, 10.177], [3.01, 3.944, 6.83], [10.464, 6.344, 6.979], [6.355, 4.455, 5.616], [4.367, 0.51, 7.393], [2.159, 2.708, 13.776], [0.273, 0.979, 10.177], [6.487, 6.452, 9.351], [2.219, 2.569, 7.142], [7.271, 3.165, 6.03], [0.302, 2.453, 9.455], [5.84, 7.93, 9.347], [9.401, 7.14, 5.973], [5.075, 1.674, 8.296], [9.118, 10.129, 16.844], [8.997, 10.597, 22.086], [4.599, 2.189, 14.645], [0.898, 10.523, 15.103], [5.496, 9.134, 20.692], [9.07, 6.216, 18.42], [1.997, 1.357, 20.506], [1.998, 3.882, 20.694], [7.247, 1.391, 22.461], [7.086, 9.09, 16.698], [3.836, 7.663, 18.878], [8.706, 5.104, 16.647], [7.246, 8.015, 20.982], [3.745, 6.642, 22.453], [8.317, 8.509, 12.948], [4.269, 3.67, 15.955], [1.997, 10.599, 22.087], [3.748, 9.449, 22.513], [8.995, 1.351, 20.503], [5.382, 1.285, 18.485], [7.246, 2.487, 18.911], [7.228, 5.28, 18.747], [0.328, 4.535, 12.828], [7.342, 7.788, 18.519], [7.035, 3.942, 17.269], [3.747, 1.391, 22.457], [1.997, 9.132, 20.695], [3.723, 2.51, 18.919], [5.498, 6.608, 20.5], [3.438, 8.896, 17.286], [3.747, 2.766, 20.986], [8.997, 3.877, 20.697], [5.497, 5.351, 22.082], [7.244, 4.201, 22.512], [3.745, 8.018, 20.984], [-0.188, 3.888, 16.782], [7.246, 9.449, 22.509], [2.678, 0.976, 14.877], [5.632, 2.439, 16.933], [0.248, 4.198, 22.512], [5.057, 4.909, 17.533], [5.498, 10.6, 22.086], [8.998, 9.128, 20.694], [0.244, 6.639, 22.462], [8.763, 1.162, 18.288], [6.794, 10.444, 15.234], [9.0, 6.601, 20.501], [2.175, 1.282, 18.342], [1.991, 6.606, 20.503], [3.747, 4.201, 22.512], [-0.079, 4.786, 18.541], [0.286, 8.92, 16.458], [0.246, 8.012, 20.987], [0.93, 5.244, 15.874], [5.556, 6.624, 18.407], [2.562, 2.265, 16.533], [0.247, 9.448, 22.514], [7.246, 6.642, 22.453], [0.213, 1.997, 18.44], [1.996, 5.35, 22.085], [7.246, 2.764, 20.987], [3.878, 10.469, 18.534], [3.45, 5.411, 15.386], [0.247, 2.763, 20.986], [5.497, 3.883, 20.692], [10.21, 7.811, 18.053], [6.947, 10.512, 18.142], [10.211, 2.957, 14.85], [5.499, 1.357, 20.505], [8.997, 5.349, 22.086], [0.245, 1.389, 22.458], [8.621, 2.46, 16.801], [6.251, 4.419, 15.377], [1.587, 9.912, 17.693], [9.125, 0.943, 14.807], [2.076, 7.68, 16.107], [6.522, 5.812, 14.405], [5.636, 0.808, 14.21], [5.333, 8.123, 16.906], [8.748, 4.808, 11.394], [8.126, 5.902, 13.552]]}, "run_times": ["melt and quench of 2 cells with the learned potential PET-MAD, 64 runs (153 atoms): 3,004 to 7,152 s each on 4 vCPUs (AMD EPYC).", "r²SCAN relaxation, 128 runs (153 atoms): 80 to 699 s each on 16 vCPUs (AMD EPYC, Intel Xeon).", "HSE06 single point, 4 runs (153 atoms): 375 to 753 s each on 16 vCPUs (AMD EPYC, Intel Xeon)."]}